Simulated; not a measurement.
{"material": "amorphous SiO₂/largely crystalline HfO₂ with an oxide layer of 50% Gd and 50% Sm, at 3.6×10¹⁴ cations/cm²", "family": "thinner and thicker dipole layers between amorphous silica and largely crystalline hafnia", "design": {"dopant": "Sm", "codopant": "Gd", "share": 50, "cations": 4}, "added_cations_1e14_per_cm2": {"Gd": 1.81, "Sm": 1.81}, "method": "Learned potentials made this structure. NEP89 quenched the two films, and PET-MAD relaxed them, and then, with every mass set to 25 u, melted the middle of the stack at 5000 K, held it at 3200 K for 4.5 ps, cooled it to 1400 K in 9 ps and then to 100 K, and relaxed it. r²SCAN in VASP at 420 eV (PAW, Γ point, dipole correction) then relaxed it for up to 12 steps, towards 0.12 eV/Å. Atoms tagged 0 stayed where the potentials put them, and those tagged 2 moved as one body. A threshold shift is the vacuum step of a blank, which is the same stack with a layer of HfO₂, less this stack's. The learned potential is poor for open 4f shells, so it melted Y in place of Gd, and only the DFT relaxation tells the two apart. There Gd is trivalent, with its 4f electrons held in the core, so their levels are left out of the gap. The learned potential is poor for open 4f shells, so it melted Y in place of Sm, and only the DFT relaxation tells the two apart. There Sm is trivalent, with its 4f electrons held in the core, so their levels are left out of the gap. Our DFT code has no PAW file of Eu, Gd or Yb with 4f in the core, so VASP calculated these cells. The undoped ones are our DFT code's. The blank's layer has as many cations as this one. What HSE06 adds to the blank is taken from a blank with eight. No cell was tested for whether bonds still join the silica to the hafnia.", "check_against_measurements": "At this dose the method failed its check. With La, Al and Y, mean shifts from the blank were 0.165 V off, where predicting no shift gives 0.166, though the three came out in the measured order. From the stack with no layer, which wasn't the check's zero, they were 0.05 V off. The measured values were interpolated or scaled from other doses, and the other elements and quantities are unchecked at this one. Measured with Gd alone, in other stacks: about −0.35 V from a cap of unknown dose, though +0.11 V without the gate's silicon overlayer (Caraveo-Frescas et al., Applied Physics Letters, 2012). No measured shift was compared for Sm.", "limits": "There is no silicon channel, gate metal or fixed charge, and the layer was put at the interface by hand. The potentials have no explicit long-range electrostatics. PET-MAD's energies favour large dipoles more than r²SCAN's do, so it probably exaggerates differences between layers. The slab's free faces can set its gap. The melt's height is fixed by an assumed volume for each oxide, which the added thickness mostly repeats.", "note": "This is one small glass. Its step scatters from glass to glass by 0.6 to 1.2 V, depending on the layer, so only the mean of many is a prediction. A state's shares are of its weight inside VASP's PAW spheres, and another division would give other shares.", "caution": "Some of these results are doubtful; see the notes after them.", "zero_of_the_shifts": "The blank only adds HfO₂ to HfO₂, which should shift nothing, yet its vacuum step lies 0.21 ± 0.05 V from that of the stack with no layer, for an unknown cause. So the zero of these shifts is unsure by about that much, and those from the blank were mostly more negative than the measured ones.", "threshold_shift_of_all_cells_V": {"mean": -0.301, "standard_error": 0.076, "cells": 128, "mean_from_the_stack_with_no_layer": -0.088}, "r2SCAN": {"vacuum_step_hafnia_less_silica_eV": -0.777, "slab_gap_eV": 4.253, "highest_filled_state_shares": {"Si": 0.0, "O": 0.86, "Hf": 0.08, "Sm": 0.05, "Gd": 0.0}, "lowest_empty_state_shares": {"Si": 0.0, "O": 0.15, "Hf": 0.85, "Sm": 0.0, "Gd": 0.0}, "threshold_shift_V": -0.666, "largest_force_left_eV_per_angstrom": 0.105, "dopants": {"Gd": {"effective_coordination_number": 4.67, "oxygen_bond_angstrom": 2.264, "share_of_its_oxygens_on_Si": 0.3, "share_of_its_oxygens_on_Hf": 0.8}, "Sm": {"effective_coordination_number": 4.57, "oxygen_bond_angstrom": 2.263, "share_of_its_oxygens_on_Si": 0.3, "share_of_its_oxygens_on_Hf": 0.7}}, "Si_O_Si_bridges": 46, "oxygens_on_one_Si": 4, "O_O_bonds": 0}, "structure_from_the_learned_potentials": {"cell_angstrom": [10.5, 10.5, 28.0], "elements": "Si O O O O O O Si O Si O O Si O Si Si O O O O O O O Si O Si Si Si O Si O O Si O Si O O O Si Si O O O O O O Si Si O O O O O O Si Si O O O O O Si Si O O O O Si O Si O Si Hf O O Hf O O Hf Hf Hf O O Hf O O Hf O O O O O O Hf Hf O O Hf O O O O O O O O Hf O O Hf O O Hf Hf O O Hf O O O O O O Hf O Hf O O O Hf O O O Hf Hf Hf Hf O O O O O Hf Hf O Sm O O Gd Gd O O O Sm", "tags": "1110101010101110100110010101011000111110100101100001110011010011010000012111122211122211212122121112111211122212212212112221211112122121212122221111111111", "positions_angstrom": [[6.795, 4.089, 11.69], [2.171, 0.06, 10.988], [10.306, 4.913, 13.693], [4.388, 4.452, 6.144], [2.874, 8.425, 12.164], [7.135, 4.186, 6.077], [2.073, 2.468, 11.906], [8.097, 5.47, 6.453], [6.647, 2.561, 12.306], [2.338, 1.19, 5.889], [6.322, 1.339, 9.902], [5.652, 2.505, 7.522], [5.59, 7.372, 9.715], [6.993, 6.535, 9.948], [9.566, 5.06, 12.317], [0.326, 8.301, 8.514], [8.236, 8.618, 11.759], [5.387, 7.601, 8.122], [7.51, 8.94, 7.055], [6.7, 0.051, 12.237], [3.384, 6.049, 12.883], [2.685, 3.723, 7.856], [7.8, 0.941, 7.646], [1.345, 3.581, 10.945], [9.202, 10.196, 5.5], [6.004, 1.271, 11.486], [0.176, 9.542, 5.831], [3.858, 5.485, 11.434], [9.549, 5.746, 5.752], [3.023, 1.392, 11.146], [9.729, 6.479, 11.546], [5.148, 8.707, 5.86], [6.307, 1.23, 8.293], [0.181, 9.492, 7.445], [1.783, 9.017, 11.109], [5.25, 4.616, 11.683], [9.553, 8.21, 9.515], [4.307, 6.6, 10.338], [7.333, 5.168, 9.146], [5.132, 10.328, 6.116], [7.944, 4.819, 12.545], [1.743, 5.409, 5.916], [5.978, 4.854, 8.358], [2.537, 4.718, 10.829], [0.517, 6.892, 7.723], [3.426, 1.87, 9.633], [2.921, 7.487, 13.534], [0.481, 6.482, 6.149], [0.49, 7.967, 5.364], [2.345, 2.781, 5.431], [3.814, 0.568, 5.571], [5.849, 8.74, 10.543], [1.612, 8.462, 9.567], [10.359, 4.027, 11.334], [2.765, 4.144, 6.286], [6.256, 7.944, 6.791], [7.484, 3.975, 10.217], [6.064, 8.199, 13.192], [8.501, 5.274, 8.028], [4.441, 1.227, 11.877], [6.557, 0.323, 5.454], [7.849, 10.387, 6.384], [6.679, 8.938, 11.944], [0.295, 8.88, 11.772], [1.267, 0.123, 5.259], [1.04, 2.79, 9.542], [5.297, 0.058, 7.742], [2.272, 2.344, 8.602], [1.971, 1.234, 7.472], [5.749, 4.013, 6.968], [7.004, 6.656, 6.173], [9.555, 8.016, 11.136], [10.024, 2.164, 22.306], [9.778, 9.618, 17.38], [7.176, 3.917, 19.037], [0.579, 5.626, 18.621], [4.285, 9.224, 16.932], [3.626, 3.913, 22.732], [2.184, 7.412, 21.211], [4.775, 5.662, 22.299], [3.29, 4.037, 17.443], [4.65, 7.476, 18.702], [4.448, 5.679, 16.969], [10.022, 5.664, 22.314], [6.024, 5.662, 20.714], [6.066, 0.411, 22.68], [0.75, 2.239, 18.556], [1.995, 3.991, 19.082], [8.875, 7.415, 22.741], [4.617, 0.578, 18.505], [8.878, 0.42, 22.74], [9.614, 1.869, 17.454], [8.876, 3.912, 22.736], [4.773, 9.159, 22.304], [0.759, 8.973, 18.6], [0.774, 9.157, 20.729], [7.23, 5.74, 17.152], [8.448, 3.861, 17.329], [10.016, 3.905, 18.82], [0.817, 3.915, 22.679], [7.163, 7.457, 19.1], [7.894, 0.352, 15.248], [9.932, 7.382, 18.791], [3.302, 9.16, 20.917], [1.526, 8.376, 16.808], [9.353, 7.71, 15.549], [3.313, 7.396, 17.091], [8.553, 2.165, 20.917], [0.818, 0.414, 22.679], [7.439, 7.414, 21.207], [9.693, 5.566, 17.07], [3.626, 7.412, 22.731], [10.025, 9.163, 22.316], [5.839, 5.752, 18.593], [8.552, 9.166, 20.93], [3.298, 5.662, 20.915], [8.237, 0.393, 17.206], [0.781, 2.163, 20.723], [4.639, 3.999, 18.94], [7.049, 2.122, 17.139], [0.772, 5.667, 20.727], [3.305, 2.161, 20.922], [6.067, 3.919, 22.679], [5.718, 2.27, 18.614], [3.627, 0.41, 22.735], [5.689, 9.239, 18.606], [2.093, 2.372, 17.082], [4.982, 0.633, 15.089], [4.581, 2.642, 16.739], [7.44, 0.415, 21.212], [2.04, 7.342, 19.038], [8.551, 5.665, 20.926], [6.066, 7.408, 22.675], [8.479, 7.354, 17.339], [7.437, 3.915, 21.207], [3.548, 0.758, 16.494], [4.773, 2.162, 22.311], [1.56, 0.35, 18.992], [6.027, 2.168, 20.729], [1.876, 5.582, 16.92], [0.816, 7.414, 22.689], [6.027, 9.158, 20.722], [2.188, 3.912, 21.206], [2.19, 0.411, 21.208], [2.029, 0.211, 15.406], [0.304, 6.087, 15.264], [3.825, 7.752, 14.876], [7.191, 0.326, 19.04], [5.741, 9.132, 15.078], [0.421, 9.371, 15.198], [1.403, 7.602, 14.12], [8.182, 3.599, 15.424], [7.004, 8.985, 17.019], [6.754, 2.143, 14.884]]}, "structure_after_r2SCAN": {"cell_angstrom": [10.5, 10.5, 28.0], "elements": "Si O O O O O O Si O Si O O Si O Si Si O O O O O O O Si O Si Si Si O Si O O Si O Si O O O Si Si O O O O O O Si Si O O O O O O Si Si O O O O O Si Si O O O O Si O Si O Si Hf O O Hf O O Hf Hf Hf O O Hf O O Hf O O O O O O Hf Hf O O Hf O O O O O O O O Hf O O Hf O O Hf Hf O O Hf O O O O O O Hf O Hf O O O Hf O O O Hf Hf Hf Hf O O O O O Hf Hf O Sm O O Gd Gd O O O Sm", "tags": "1110101010101110100110010101011000111110100101100001110011010011010000012111122211122211212122121112111211122212212212112221211112122121212122221111111111", "positions_angstrom": [[6.763, 4.086, 11.669], [2.165, 0.058, 11.029], [10.33, 4.753, 13.582], [4.388, 4.452, 6.144], [2.85, 8.396, 12.172], [7.135, 4.186, 6.077], [2.008, 2.485, 11.885], [8.097, 5.47, 6.453], [6.631, 2.561, 12.279], [2.338, 1.19, 5.889], [6.301, 1.331, 9.903], [5.652, 2.505, 7.522], [5.578, 7.368, 9.713], [6.982, 6.528, 9.954], [9.534, 5.036, 12.26], [0.326, 8.301, 8.514], [8.214, 8.658, 11.735], [5.387, 7.601, 8.122], [7.51, 8.94, 7.055], [6.634, 0.045, 12.246], [3.349, 6.014, 12.859], [2.685, 3.723, 7.856], [7.8, 0.941, 7.646], [1.294, 3.591, 10.901], [9.202, 10.196, 5.5], [5.969, 1.274, 11.484], [0.176, 9.542, 5.831], [3.823, 5.471, 11.404], [9.549, 5.746, 5.752], [2.987, 1.407, 11.161], [9.687, 6.496, 11.572], [5.148, 8.707, 5.86], [6.307, 1.23, 8.293], [0.181, 9.492, 7.445], [1.773, 9.013, 11.119], [5.215, 4.593, 11.643], [9.548, 8.197, 9.506], [4.294, 6.593, 10.325], [7.333, 5.166, 9.148], [5.132, 10.328, 6.116], [7.908, 4.824, 12.525], [1.743, 5.409, 5.916], [5.978, 4.854, 8.358], [2.501, 4.715, 10.79], [0.517, 6.892, 7.723], [3.409, 1.871, 9.646], [2.878, 7.442, 13.536], [0.481, 6.482, 6.149], [0.49, 7.967, 5.364], [2.345, 2.781, 5.431], [3.814, 0.568, 5.571], [5.834, 8.748, 10.517], [1.607, 8.478, 9.565], [10.29, 4.059, 11.193], [2.765, 4.144, 6.286], [6.256, 7.944, 6.791], [7.472, 3.961, 10.204], [6.032, 8.145, 13.143], [8.501, 5.274, 8.028], [4.409, 1.275, 11.894], [6.557, 0.323, 5.454], [7.849, 10.387, 6.384], [6.647, 8.934, 11.929], [0.277, 8.88, 11.756], [1.267, 0.123, 5.259], [1.016, 2.768, 9.508], [5.297, 0.058, 7.742], [2.272, 2.344, 8.602], [1.971, 1.234, 7.472], [5.749, 4.013, 6.968], [7.004, 6.656, 6.173], [9.53, 8.026, 11.13], [10.0, 2.053, 22.317], [9.738, 9.502, 17.428], [7.164, 3.806, 19.076], [0.574, 5.526, 18.655], [4.232, 9.116, 16.99], [3.602, 3.802, 22.743], [2.159, 7.3, 21.222], [4.75, 5.55, 22.31], [3.289, 3.928, 17.484], [4.64, 7.37, 18.726], [4.421, 5.583, 17.011], [9.998, 5.552, 22.325], [6.0, 5.551, 20.725], [6.042, 0.3, 22.691], [0.757, 2.117, 18.587], [1.988, 3.882, 19.108], [8.85, 7.303, 22.752], [4.615, 0.49, 18.52], [8.853, 0.309, 22.751], [9.618, 1.722, 17.522], [8.851, 3.801, 22.747], [4.748, 9.047, 22.315], [0.734, 8.859, 18.612], [0.749, 9.045, 20.74], [7.208, 5.623, 17.195], [8.47, 3.739, 17.41], [10.033, 3.783, 18.83], [0.793, 3.804, 22.69], [7.142, 7.339, 19.126], [7.88, 0.239, 15.298], [9.931, 7.285, 18.833], [3.277, 9.049, 20.928], [1.467, 8.22, 16.825], [9.264, 7.595, 15.596], [3.278, 7.289, 17.148], [8.529, 2.053, 20.928], [0.793, 0.302, 22.69], [7.415, 7.302, 21.218], [9.656, 5.485, 17.172], [3.601, 7.3, 22.742], [10.0, 9.051, 22.327], [5.816, 5.649, 18.618], [8.528, 9.054, 20.941], [3.274, 5.55, 20.926], [8.208, 0.283, 17.25], [0.756, 2.051, 20.734], [4.632, 3.887, 18.968], [7.074, 2.037, 17.188], [0.748, 5.555, 20.738], [3.28, 2.049, 20.933], [6.042, 3.807, 22.69], [5.715, 2.176, 18.642], [3.602, 0.298, 22.746], [5.655, 9.138, 18.64], [2.121, 2.252, 17.144], [4.948, 0.504, 15.142], [4.599, 2.549, 16.763], [7.416, 0.303, 21.223], [2.031, 7.243, 19.055], [8.527, 5.553, 20.937], [6.041, 7.297, 22.686], [8.458, 7.243, 17.408], [7.413, 3.803, 21.218], [3.544, 0.659, 16.546], [4.748, 2.05, 22.322], [1.547, 0.229, 19.008], [6.002, 2.057, 20.74], [1.865, 5.456, 16.974], [0.792, 7.302, 22.7], [6.002, 9.046, 20.733], [2.164, 3.8, 21.217], [2.165, 0.299, 21.219], [2.021, 0.087, 15.494], [0.249, 5.933, 15.263], [3.779, 7.666, 14.884], [7.161, 0.223, 19.067], [5.733, 9.008, 15.106], [0.355, 9.311, 15.222], [1.349, 7.545, 14.094], [8.306, 3.512, 15.493], [6.983, 8.892, 17.083], [6.739, 2.111, 14.896]]}, "notes_on_the_results": {"known_limit": "Where our DFT code holds a lanthanide's 4f shell in the core, it uses pslibrary's PAW files with an added f projector. That projector was set by agreement with VASP, so a repeat in VASP isn't wholly independent. "}, "run_times": ["melt and quench of 2 cells with the learned potential PET-MAD, 64 runs (154 atoms): 2,703 to 4,880 s each on 4 vCPUs (AMD EPYC).", "r²SCAN relaxation in VASP, 128 runs (154 atoms): 825 to 3,685 s each on 16 vCPUs (AMD EPYC, Intel Xeon).", "HSE06 single point in VASP, 4 runs (154 atoms): 1,452 to 1,565 s each on 16 vCPUs (AMD EPYC)."]}